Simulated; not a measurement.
{"formula": "Li2CuTaSe4", "space_group": "P-42m", "property": "spin–orbit splittings at the band edges", "method": {"name": "r²SCAN with spin–orbit coupling", "program": "dft", "known_error": "In our tests on 11 semiconductors with no atom heavier than tellurium, r²SCAN's split-off energies were typically 5% under the measured ones (in Carrier and Wei, arXiv:cond-mat/0403409), while its gaps are usually too narrow, and its spin splittings have had only one test against measurement (Sakano et al., arXiv:1205.3005)."}, "notes": ["The bands, and so the gap, were made self-consistent with spin–orbit coupling, with no atom moved.", "Coordinates of k are in the reciprocal axes of the conventional cell.", "The remaining notes are on the crystal's structure and ground state.", "r²SCAN+rVV10 puts Cu's and Ag's filled d levels too high, so such a compound's gap is typically 0.6 to 1.1 eV too narrow, and can close."], "structure": {"cell": {"a": 6.168, "c": 5.592}, "sites": [["Li", "2e", 0.5, 0, 0], ["Cu", "1b", 0.5, 0.5, 0.5], ["Ta", "1d", 0.5, 0.5, 0], ["Se", "4n", 0.2727, 0.2727, 0.247]], "relaxed_in": "r²SCAN+rVV10", "starting_structure": "a calculated one from the Open Quantum Materials Database"}, "values": {"r²SCAN_gap_without_the_coupling_eV": 2.1, "r²SCAN_gap_with_the_coupling_eV": 2.08, "valence_top_at": "A", "conduction_bottom_at": "near k = (0.02, 0, 0.5)", "valence_spin_splitting_meV": 0, "valence_spin_splitting_coefficient_α_eV_Å": "under 0.05", "conduction_spin_splitting_meV": 11, "conduction_spin_splitting_coefficient_α_eV_Å": 0.25}, "ground_state": {"method": "r²SCAN+rVV10", "program": "dft", "energy_above_hull_meV_per_atom": 38, "magnetic_order": "none"}, "notes_on_the_results": {"notes": ["Without the coupling, neither edge is a threefold level that lies clear of the other bands, so no split-off energy is given.", "Spins at the valence edge: the band's two branches lie within 1 meV of each other. Near A they have no splitting that is linear in k, or one with a coefficient under 0.05 eV Å. The fit gives about 0.020, which is too small to be resolved here.", "Spins at the conduction edge: the band's two branches lie 11 meV apart. The edge lies 0.021 Å⁻¹ from Z, where time reversal makes them meet, and 3.1 meV lower than the band there. Near Z they part by 2αk, with a linear coefficient α of 0.25 eV Å across [0 0 1] and next to nothing along it. The spins turn the opposite way to k as k goes round the point, in Dresselhaus's pattern. Their component along any one axis makes up at most 50% of their squared length, with each direction of k weighted by its splitting squared. Rashba's pattern makes up 0% of the spins' squared length, with the same weights."]}, "run_times": {"this_property": ["r²SCAN single point, 2 runs (8 atoms): 8 s (48 k-points) and 14 s (180 k-points) on 4 vCPUs (Intel Xeon).", "r²SCAN single point with band energies, 3 runs (8 atoms, 48 k-points): from 10 s (bands at 6 k-points) to 18 s (bands at 54 k-points) on 4 vCPUs (Intel Xeon), summing to 42 s.", "r²SCAN+SOC single point with band energies (8 atoms, 48 k-points, with a search for the band edges over many further k-points): 22 s on 16 vCPUs (Intel Xeon).", "Together these used 10 vCPU-minutes."]}}